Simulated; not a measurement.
{"material": "amorphous As₂₀Te₆₀S₁₃Se₇", "nominal_atomic_percent": {"As": 20.0, "S": 13.0, "Se": 7.0, "Te": 60.0}, "how_its_cells_were_made": "A learned potential (a NEP) cooled 6 melts of about 100 atoms (starting temperature 1200 K) at 0.7 K/ps, under 0.3 GPa, and another, PET-MAD, annealed them. VASP, in r²SCAN+rVV10 without spin, then relaxed each glass's atoms and volume at 0 K. The melts were cooled under a load, which was chosen to bring six trial glasses near their measured densities. So fast a quench leaves more disorder than a real glass has, and the composition may really crystallise or unmix.", "cell": "Number 5 of 6. One cell's values scatter about the glass's.", "atoms_in_the_cell": {"As": 20, "S": 13, "Se": 7, "Te": 60}, "structure": {"method": "A learned potential's quench, last relaxed in r²SCAN+rVV10 by our DFT code.", "cubic_cell_side_angstrom": 14.903, "positions_angstrom": {"As": [[12.37, 13.8, 11.54], [0.6, 8.65, 0.83], [3.05, 10.64, 14.52], [11.43, 3.91, 11.03], [4.74, 12.06, 2.6], [2.45, 1.5, 5.82], [13.97, 14.31, 7.66], [0.07, 3.49, 3.93], [12.29, 1.2, 3.2], [10.82, 10.0, 11.08], [13.37, 6.97, 5.32], [14.16, 2.65, 12.98], [8.86, 4.12, 4.47], [11.6, 4.26, 14.46], [5.39, 4.07, 12.48], [9.96, 11.7, 4.44], [9.2, 8.96, 8.53], [6.27, 4.29, 6.36], [3.18, 3.06, 2.6], [12.34, 12.58, 8.4]], "S": [[2.68, 8.4, 14.89], [10.92, 8.07, 9.77], [13.87, 4.23, 14.56], [1.04, 11.57, 14.15], [9.63, 11.03, 9.33], [12.82, 3.41, 3.25], [11.7, 11.75, 3.03], [1.07, 2.36, 2.23], [3.14, 3.48, 4.88], [11.15, 5.53, 12.61], [6.98, 2.85, 4.73], [13.19, 11.96, 10.42], [7.84, 5.75, 5.72]], "Se": [[2.64, 2.37, 8.11], [0.03, 1.73, 5.59], [7.4, 1.31, 11.51], [14.39, 5.73, 7.33], [10.53, 9.83, 5.89], [11.03, 6.46, 5.72], [13.81, 3.83, 10.84]], "Te": [[5.38, 11.78, 8.74], [9.62, 1.18, 3.27], [3.1, 5.52, 1.67], [7.24, 4.66, 1.95], [14.35, 7.45, 10.02], [7.18, 14.79, 13.65], [13.49, 12.91, 4.21], [14.79, 0.48, 9.92], [7.02, 10.52, 6.91], [7.96, 3.57, 12.6], [4.02, 0.65, 9.28], [6.09, 14.67, 5.4], [5.08, 12.73, 12.51], [7.75, 5.94, 9.58], [7.56, 3.01, 8.38], [13.19, 9.56, 6.15], [1.75, 11.31, 8.93], [3.2, 14.16, 2.65], [7.09, 13.11, 2.17], [8.76, 8.93, 12.65], [9.97, 2.76, 6.92], [10.21, 12.6, 12.63], [10.7, 13.88, 5.78], [1.23, 13.07, 6.89], [12.51, 8.83, 13.44], [2.03, 6.44, 10.19], [11.09, 1.82, 12.62], [8.21, 8.56, 3.67], [5.48, 6.4, 13.65], [14.89, 9.27, 12.09], [9.57, 9.74, 1.51], [14.55, 0.13, 14.66], [8.06, 6.37, 14.73], [14.84, 12.39, 1.49], [3.62, 10.28, 11.98], [7.26, 12.15, 10.82], [4.15, 8.56, 4.48], [5.89, 7.58, 2.5], [1.36, 9.42, 6.59], [5.43, 1.46, 0.21], [5.5, 8.17, 6.82], [10.93, 5.95, 1.56], [7.53, 11.15, 0.26], [0.49, 6.5, 2.36], [1.09, 10.25, 2.89], [7.14, 8.58, 10.48], [1.72, 6.66, 6.52], [12.47, 8.0, 2.58], [2.09, 13.94, 10.68], [3.15, 14.82, 14.84], [11.1, 5.11, 7.92], [1.89, 2.9, 12.79], [8.77, 2.47, 0.92], [5.24, 4.86, 9.9], [11.98, 11.36, 14.43], [4.42, 12.5, 5.22], [11.05, 14.68, 9.43], [12.02, 0.27, 0.66], [8.2, 13.96, 7.12], [2.06, 5.63, 12.84]]}}, "density": {"method": "The volume that VASP's r²SCAN+rVV10 gave after the learned potential's quench.", "known_error": "It was about 4% under the measured density in 32 chalcogenide glasses and films.", "g_per_cm3": 5.08}, "thermal_conductivity": {"method": "Calculated by the harmonic theory of Allen and Feldman, in r²SCAN+rVV10 without spin, by our plane-wave PAW DFT code. That relaxed the cell's atoms again at its volume, to 0.003 eV/Å, and found its force constants by perturbation theory, at 300 eV and Γ. They were interpolated to 4×4×4 wavevectors. The long-ranged forces of the Born charges are left out in this cell, where the filled and empty levels at that k-point, which may be a defect's, lie within 0.5 eV, and the levels there are smeared by 0.05 eV. A mode's diffusivity sums its couplings to the others by the heat flux, and we gave that sum's delta function a Gaussian's standard deviation of 0.3 meV, which is four spacings of the lower half of the modes. The modes have Bose–Einstein statistics, and the structure is frozen at every temperature. Anharmonicity, the long free paths of sound waves, any electrons' heat and a film's interfaces are left out.", "known_error": "It usually reads low, and it failed its check on changes. For about 35 chalcogenide glasses and films at room temperature, it gave a median of about 0.75 of the measured value, and 0.6 to 1.15 for eight in ten. Most bulk selenides read about 0.7, as did Ge₂Sb₂Te₅, the best-measured film, while one laboratory's films and two Te-rich glasses mostly read high. It followed the changes among bulk Ge–Ga–Se glasses, but among like tellurides it did worse than assuming none. Other temperatures are unchecked, and many such glasses soften or crystallise below 600 K.", "cautions": ["Some of these results are doubtful; see the notes after them."], "at_300_k_w_per_m_k": 0.124, "along_x_y_and_z_at_300_k_w_per_m_k": [0.121, 0.115, 0.135], "by_temperature_w_per_m_k": {"100 K": 0.117, "150 K": 0.121, "200 K": 0.122, "250 K": 0.123, "300 K": 0.124, "400 K": 0.124, "500 K": 0.124, "600 K": 0.124}, "notes_on_the_results": {"cautions": ["In this cell, some interpolated modes away from Γ are imaginary, and are left out."]}}, "run_times": ["r²SCAN+rVV10 relaxation, perturbation theory and Allen–Feldman sums in our DFT code (100 atoms): 982 s on 16 vCPUs (AMD EPYC)."]}